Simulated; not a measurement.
{"formula": "Ba3Ga2Si3", "space_group": "Cmcm", "property": "optical response and colour of a metal", "method": {"name": "r²SCAN", "program": "dft", "known_error": "In our tests on 21 metals, its reflectance near 633 nm missed the measured one by 4 percentage points in the median, but by 19 to 28 in copper, TiN and AuAl₂, and in an earlier test by 38 in VN."}, "notes": ["The spectrum is that of independent particles, without local fields or spin–orbit coupling. The free electrons' damping isn't calculated, but taken as 0.1 eV. The transitions between bands are smeared by 0.1 eV, and their lifetimes, which would smooth peaks and dips, are left out.", "A reflectance is a flat surface's at normal incidence, and the colour is that of its mirror reflection in daylight. They and ε are means over polarisations. The film is free-standing and has that mean ε, and the sunlight is AM1.5G. The sphere is far smaller than the wavelength, and a value for a range is a mean over photon energy.", "The lowest plasmon is taken as the first energy at which ε₁ rises through zero with an ε₂ under 2, or under 5 if that zero is sharp. The strongest peak of energy loss can lie far higher. Over 8 eV ε₁ often grazes zero, so the plasmon can be many eV wide, and another zero could have counted. Its energy hasn't been tested against measurement."], "values": {"unscreened_plasma_energy_of_free_electrons_eV": 1.93, "least_unscreened_plasma_energy_over_polarisations_eV": 1.09, "polarisation_of_plasmon_and_onset": "along a", "lowest_plasmon_eV": 11.18, "interband_onset_eV": null, "reflectance_percent": {"450 nm": 49, "550 nm": 48, "633 nm": 46, "650 nm": 45}, "permittivity_at_633_nm": {"ε1": 11, "ε2": 17}, "interband_ε2": {"0.5 eV": 23, "0.75 eV": 19, "1 eV": 14, "1.25 eV": 14, "1.5 eV": 14, "2 eV": 17, "3 eV": 18, "5 eV": 6.4}, "colour_CIELAB": {"L*": 74, "a*": -1, "b*": -2, "C*": 2}, "sunlight_absorbed_by_an_opaque_piece_percent": 53, "daylight_through_a_10_nm_film_percent": 24, "width_of_hyperbolic_range_eV": 0.0, "absorption_of_a_small_sphere_in_water_um2_per_um3": {"400 to 700 nm": 11, "700 to 1350 nm": 4.3}, "mean_interband_ε2_from_800_to_2500_nm": 16}, "structure": {"cell": {"a": 4.592, "b": 12.795, "c": 15.102}, "sites": [["Ba", "4c", 0, 0.1446, 0.25], ["Ba", "8f", 0, 0.4288, 0.1027], ["Ga", "8f", 0, 0.2668, 0.5994], ["Si", "4c", 0, 0.8361, 0.25], ["Si", "8f", 0, 0.164, 0.043]], "relaxed_in": "r²SCAN", "starting_structure": "a calculated one from the Alexandria database"}, "ground_state": {"method": "r²SCAN", "program": "dft", "energy_above_hull_meV_per_atom": 102, "magnetic_order": "none"}, "notes_on_the_results": {"notes": ["The free electrons' plasma energy is 1.93 eV (2.8 along a, 1.1 along b and 1.4 along c). The plasmon is given for light polarised along a, where the crystal conducts best. That polarisation's ε₁ first rises through zero at 1.26 eV, but with an ε₂ of 17 that is too damped to count as a plasmon. The lowest zero that is sharp, or has little loss, is the plasmon at 11.18 eV.", "Up to 8 eV, the mean ε₂ of the transitions between bands has a local peak of 19 at 2.9 eV. For light polarised along a, the ε₂ of the transitions between bands is already over 1 at 0.3 eV, the lowest energy that is looked at, so no onset is given. A clear window, in which it stays under 1 just above the plasmon, is looked for only where the plasmon lies under 5 eV.", "At 633 nm, depending on the polarisation, it reflects 46% along a, 42% along b and 49% along c, a contrast of 7 points.", "The absorption of a small sphere of it in water has no strong, clear peak between 0.5 and 5 eV, but rises to 81 μm² per μm³ by 5 eV. The sphere's plasmon needs ε₁ near −3.5 and a small ε₂.", "From 2.56 eV to 3.90 eV, ε₁ is negative for one polarisation and positive for another, and that is the widest of several such stretches. But to count as hyperbolic it has to be larger in size than ε₂ in both, and no such range is 0.05 eV wide. Within that stretch it comes nearest at 3.15 eV, where ε is −4.2 + 15i along a, 4.7 + 17i along b and −1.9 + 21i along c."]}, "run_times": {"this_property": ["r²SCAN single point with independent-particle optics (16 atoms, 180 k-points, 221 bands, k·p interpolation between the k-points): 74 s on 16 vCPUs (Intel Xeon)."]}}